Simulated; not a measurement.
{"formula": "Rb2WBr6", "space_group": "C2/m", "property": "lattice thermal conductivity", "of": {"temperature_K": 300}, "method": {"name": "the phonons' Boltzmann equation with three-phonon, four-phonon and isotope scattering but none by spins, and wave-like tunnelling between branches, on forces from r²SCAN+U+rVV10", "program": "The DFT code, phono3py 4.13 and FourPhonon 1.3, with our own scripts for the force constants", "known_error": "Our test against measurement left out runs that failed such a check."}, "notes": ["The forces are those of the antiferromagnetic state that was calculated, at 0 K. Heat that the spins carry is left out, and so is their scattering of phonons. That scattering would lower the lattice's part, above all where the spins are disordered. In our test at 300 K, MnF₂, MnO and MnTe, and NiO and Fe₂O₃ with a U, came out at 0.7 to 1.4 times their measured conductivities, but Cr₂O₃ at 3.4 times.", "An element's sites are numbered in the order in which the structure lists them.", "Wavevectors q are in the reciprocal axes of the conventional cell.", "The values leave out spin–orbit coupling.", "The remaining notes are on the crystal's structure and ground state.", "The magnetic orders were compared without spin–orbit coupling, which is strong on W, and can change which is lowest.", "r²SCAN+U+rVV10 can choose the wrong magnetic order, or give one to a crystal that really has none.", "With a U, an order of the d orbitals can distort a crystal far more than it really does."], "caution": "Some of these results are doubtful; see the notes after them.", "values": {"conductivity_W_per_m_K": null}, "structure": {"cell": {"a": 12.842, "b": 7.371, "c": 7.375, "beta": 124.73}, "sites": [["Rb", "4i", 0.2499, 0, 0.7493], ["W", "2a", 0, 0, 0], ["Br", "4i", 0.2426, 0, 0.2425], ["Br", "8j", 0.0002, 0.2444, 0.7558]], "relaxed_in": "r²SCAN+U+rVV10 (U = 3 eV on W)", "starting_structure": "a measured one from the Crystallography Open Database"}, "ground_state": {"method": "r²SCAN+U+rVV10", "program": "dft", "energy_above_hull_meV_per_atom": 0, "magnetic_order": "antiferromagnetic"}, "notes_on_the_results": {"notes": ["Those differ slightly, which adds to the error of any difference between the runs, and can by itself fail a check.", "The conductivity isn't settled, since the fitted force constants miss the harmonic forces by 5.3%, where the limit is 5%. That is a failure of the fit, which in a magnet or a metal can come of the electrons changing their state as the atoms move.", "Its phonons' widths are on average 11.1% of their frequencies, where we trust this perturbation theory only up to 8%. The solution itself came to 0.36 W/(m K), as a mean over directions. That and the figures below may be far off, and count as no values. In our tests, crystals that were too anharmonic mostly came out at 0.4 to 0.9 times their measured conductivities, but CuI at 4 times. The force constants were fitted to the forces in 78 randomly displaced supercells, with Born charges found by perturbation theory with PBEsol+U, on the crystal as relaxed in that, with a U of 6.2 eV on W.", "By direction, the solution came to 0.38 W/(m K) along a, 0.38 along b and 0.36 along c, and its principal values are 0.33, 0.38 and 0.38. The lowest lies 19° from the normal to a and b.", "The heat capacity is 1.27 MJ/(m³ K). In displacements as large as classical thermal motion's, the cubic forces are 24% of the harmonic ones. The strongest bonds set that figure, which says little of a loosely held atom. Over all the modes, most of which carry little heat, the phonons' widths are on average 11.1% of their frequencies. Four-phonon collisions make 22% of the scattering of those that carry the heat.", "Half of the heat is carried by phonons below 25 cm⁻¹, and nine tenths below 146, in a spectrum that reaches 234 and whose widest gap runs from 115 to 146. Half is carried by free paths of over 4.0 nm, in modes that hold 1.8% of the heat capacity. Half is carried by phonons that are faster than 1.4 km/s, and half by those that live longer than 2.6 ps. These medians follow whichever modes still carry the heat, so more scattering can raise them.", "By frequency, in steps of 20 cm⁻¹ from zero, the shares of the heat are 40, 36, 9, 2, 0, 2, 0, 2 and 3%, with 5% above 180. By branch, counted from the lowest at each wavevector, the first 6 carry 27, 22, 16, 7, 3 and 9%, and the other 21 together 15%.", "These are the 8 modes with the largest shares of the heat on this mesh of 1,210 wavevectors, each with its number of equivalent wavevectors, its frequency, speed and lifetime, and their joint share: branch 3 at q = (0, 1/11, 0), ×2, 10 cm⁻¹, 2.5 km/s, 24 ps, 2.1%; branch 1 at q = (0, 1/11, 1/11), ×4, 6 cm⁻¹, 2.2 km/s, 13 ps, 1.8%; branch 3 at q = (0, 0, 1/11), ×2, 13 cm⁻¹, 2.6 km/s, 13 ps, 1.5%; branch 3 at q = (0, 1/11, 1/11), ×4, 15 cm⁻¹, 2.3 km/s, 9.0 ps, 1.4%; branch 3 at q = (1/5, 0, 0), ×2, 13 cm⁻¹, 2.1 km/s, 17 ps, 1.3%; branch 3 at q = (1/5, 0, −1/11), ×2, 14 cm⁻¹, 2.6 km/s, 10 ps, 1.3%; branch 3 at q = (1/5, 1/11, −1/11), ×4, 16 cm⁻¹, 2.4 km/s, 7.1 ps, 1.3%; branch 1 at q = (1/5, 1/11, −1/11), ×4, 6 cm⁻¹, 1.6 km/s, 16 ps, 1.2%. The modes nearest Γ also stand for the longer waves that the mesh misses, so their shares, and those of the lowest frequencies, depend on the mesh. The four-phonon rates are sampled at random, so the lifetime and share of a mode that is scattered mostly that way can be far off.", "It would be 26% higher without four-phonon scattering, the same with one isotope of each element, and 1% lower by relaxation times, which treat every collision as resisting the flow. Tunnelling between modes gives 28% of it, or 0.10 W/(m K), which is left out of the shares of the heat above. Our own correction for the longest sound waves, which phono3py's mesh samples poorly, gives 6% of the conductivity. In grains of 100 nm, whose walls scatter every phonon, it is 0.34 W/(m K), or 94% as much. That includes 0.10 W/(m K) of tunnelling, which was calculated again with the walls' scattering added to the modes' widths. Of the heat in those grains, tunnelling aside, half is carried below 26 cm⁻¹ and nine tenths below 155, and the lowest three branches carry 63%. With tunnelling, the conductivity within such a grain is 0.35 W/(m K) along a, 0.36 along b and 0.34 along c. Tunnelling isn't calculated again for the mean values without four-phonon scattering and with one isotope of each element, but is held at 0.10 W/(m K).", "By the fitted force constants, the lowest optical mode at Γ is 19 cm⁻¹, with 100% of its kinetic energy on Br (90% on Br2); and the lowest mode of the waves that double the cell, at q = (0, 0, 1/2), is 22 cm⁻¹, moving the atoms mostly along a, with 58% of its kinetic energy on Br (36% on Br2 and 22% on Br1), 27% on W and 15% on Rb. Under 40 cm⁻¹ the fit can be off by tens of cm⁻¹, and can hide a weak instability. A mode can be low because its atoms are heavy, so these shares needn't show which atom is held most loosely.", "At 300 K its phonons are strongly damped. Heat then also shifts their frequencies, which is left out, and can change the value by a third or more.", "A separate calculation of its harmonic spectrum, by frozen waves, found no imaginary mode at its own wavevectors.", "The remaining notes are on the crystal's structure and ground state.", "The crystal's structure is within 0.1 Å of space group Fm-3m.", "The crystal's relaxation began in space group Fm-3m with 9 atoms in the primitive cell, and didn't keep that symmetry.", "The gap in r²SCAN+U+rVV10 may be too narrow, but a U on Mo or W can also open a gap in a crystal that is really a metal."]}, "run_times": {"this_property": ["Drawing of randomly displaced supercells: 2 s on 4 vCPUs (AMD EPYC).", "r²SCAN+U+rVV10 single point, 74 runs (spin-polarised): from 98 s (72 atoms, 4 k-points) to 11 min (90 atoms, 4 k-points) on 16 vCPUs (AMD EPYC), summing to 5.6 h.", "r²SCAN+U+rVV10 single point, with its SCF unconverged, 7 runs (spin-polarised): from 26 min (72 atoms, 6 k-points) to 76 min (90 atoms, 12 k-points) on 16 vCPUs (AMD EPYC), summing to 5.0 h.", "r²SCAN+U+rVV10 single point, 7 runs (spin-polarised): from 22 min (90 atoms, 3 k-points) to 2.4 h (90 atoms, 12 k-points) on 32 vCPUs, summing to 9.5 h.", "r²SCAN+U+rVV10 single point (54 atoms, 6 k-points, spin-polarised): 33 min on 16 vCPUs (AMD EPYC).", "PBEsol+U single point, 4 runs (18 atoms, spin-polarised): from 10 s (8 k-points, light settings) to 25 s (18 k-points) on 4 vCPUs (AMD EPYC), summing to 63 s.", "PBEsol+U search for the lowest filling of the orbitals, 2 runs (18 atoms, 4 k-points, spin-polarised, light settings): 19 to 66 s each on 4 vCPUs (AMD EPYC).", "PBEsol+U relaxation, 2 runs (18 atoms, spin-polarised): 17 s (72 k-points, 2 steps) and 20 s (18 k-points, 9 steps) on 16 vCPUs (AMD EPYC).", "PBEsol+U single point with band energies, 2 runs (18 atoms, 72 k-points, spin-polarised): 13 s (bands at 20 k-points) and 27 s (bands at 53 k-points) on 16 vCPUs (AMD EPYC).", "PBEsol+U DFPT permittivity and Born charges with their ground state (18 atoms, 36 k-points, further k-points of its own for the field's response, spin-polarised): 2.2 min on 16 vCPUs (AMD EPYC).", "phono3py and FourPhonon, phonon Boltzmann transport with three-phonon scattering and randomly sampled four-phonon processes, after a fit of force constants to given forces (9 atoms, 1,210 three-phonon q-points): 7.7 min on 16 vCPUs (AMD EPYC).", "Together these used 484 vCPU-hours."]}}